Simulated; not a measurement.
{"formula": "Hf3Ni4Sb4", "space_group": "I-42m", "property": "spin–orbit splittings at the band edges", "method": {"name": "r²SCAN with spin–orbit coupling", "program": "dft", "known_error": "In our tests on 11 semiconductors with no atom heavier than tellurium, r²SCAN's split-off energies were typically 5% under the measured ones (in Carrier and Wei, arXiv:cond-mat/0403409), while its gaps are usually too narrow, and its spin splittings have had only one test against measurement (Sakano et al., arXiv:1205.3005)."}, "notes": ["The bands, and so the gap, were made self-consistent with spin–orbit coupling, with no atom moved.", "Coordinates of k are in the reciprocal axes of the conventional cell."], "caution": "The crystal's structure or ground state is in some doubt; see the notes after the results.", "values": {"r²SCAN_gap_without_the_coupling_eV": 0.79, "r²SCAN_gap_with_the_coupling_eV": 0.77, "valence_top_at": "near k = (0.02, 0, 0.02)", "conduction_bottom_at": "near k = (0.06, 0, 1)", "valence_spin_splitting_meV": 9, "valence_spin_splitting_coefficient_α_eV_Å": 0.21, "conduction_spin_splitting_meV": 7}, "structure": {"cell": {"a": 6.04, "c": 11.932}, "sites": [["Hf", "2a", 0, 0, 0], ["Hf", "4d", 0, 0.5, 0.25], ["Ni", "8i", 0.2393, 0.2393, 0.1292], ["Sb", "4c", 0, 0.5, 0], ["Sb", "4e", 0, 0, 0.2627]], "relaxed_in": "r²SCAN", "starting_structure": "a calculated one from the Open Quantum Materials Database"}, "ground_state": {"method": "r²SCAN", "program": "dft", "energy_above_hull_meV_per_atom": 0, "magnetic_order": "none"}, "notes_on_the_results": {"notes": ["Without the coupling, the valence edge at Γ has three levels within 44 meV. With it, the second pair of levels there lies 32 meV lower than the first, and the third 61 meV lower. The closest fit to one threefold level has a split-off energy of 36 meV, with the reverse of the coupling's sign in p orbitals. That doesn't count as a value, since unrelated levels can fit so small an energy by chance.", "Without the coupling, the conduction edge isn't a threefold level that lies clear of the other bands, so it gets no split-off energy.", "Spins at the valence edge: the band's two branches lie 9.0 meV apart. The edge lies 0.024 Å⁻¹ from Γ, where time reversal makes them meet, and under 1 meV higher than the band there. Near Γ they part by 2αk, with a linear coefficient α of 0.21 eV Å across [0 0 1] and next to nothing along it. The two branches carry next to no spin. What they have is about 2% of a full spin, and its share on one axis, 50%, doesn't count.", "Spins at the conduction edge: the band's two branches lie 6.9 meV apart. The edge lies 0.062 Å⁻¹ from the zone-boundary point k = (0, 0, 1), where time reversal makes them meet, and 4.7 meV lower than the band there. The mean of the two branches is lower at the edge too, and without the coupling the edge already lies 0.09 Å⁻¹ from that point. So it has been moved by something besides the splitting, and no linear coefficient describes it. Close to that point the band's branches part by 2αk, with α of 0.10 eV Å across [0 0 1] and next to nothing along it, which doesn't count as the edge's.", "The remaining notes are on the crystal's structure and ground state.", "Without spin–orbit coupling, a narrow gap in r²SCAN of a compound of Sb, Te, Hg or Tl can be too wide as well as too narrow."]}, "run_times": {"this_property": ["r²SCAN+SOC single point with band energies (11 atoms, 75 k-points, with a search for the band edges over many further k-points): 75 s on 16 vCPUs (AMD EPYC)."]}}